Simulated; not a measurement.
{"formula": "Ca2CdSb2", "space_group": "Pnma", "property": "effective masses", "method": {"name": "r²SCAN+rVV10 without spin–orbit coupling or phonons, as the bare bands' conductivity masses, averaged over each edge's carriers at 300 K", "program": "The DFT code and BoltzTraP2 26.3.1", "known_error": "In our tests against HSE06 with spin–orbit coupling, r²SCAN's mean masses were 8% off for the electrons of 12 semiconductors and 13% off for the holes of nine, which were mostly too light."}, "notes": ["A carrier's mass is the harmonic mean over directions.", "The distance to the next band is the least at one k-point, among the states within 0.1 eV of the edge.", "Spin–orbit coupling on its heavy atoms can change the masses markedly.", "The remaining notes are on the crystal's structure and ground state.", "Without spin–orbit coupling, a narrow gap in r²SCAN+rVV10 of a compound of Sb, Te, Hg or Tl can be too wide as well as too narrow.", "With spin–orbit coupling a gap in r²SCAN+rVV10 is usually too narrow, so it needn't be nearer the real one than the gap without."], "caution": "The crystal's structure or ground state is in some doubt; see the notes after the results.", "values": {"electron_mass_mₑ": 0.33, "electron_masses_by_direction_mₑ": {"along b": 0.13, "along a": 1.1, "along c": 1.2}, "electron_density_of_states_mass_mₑ": 0.61, "effective_density_of_conduction_states_at_300_K_per_cm3": 1.2e+19, "conduction_bottom_at": "Γ", "distance_to_the_next_conduction_band_eV": 0.0, "hole_mass_mₑ": 0.29, "hole_masses_by_direction_mₑ": {"along a": 0.15, "along c": 0.57, "along b": 0.58}, "hole_density_of_states_mass_mₑ": 0.34, "effective_density_of_valence_states_at_300_K_per_cm3": 4.9e+18, "valence_top_at": "Γ", "distance_to_the_next_valence_band_eV": 0.11}, "structure": {"cell": {"a": 7.263, "b": 4.609, "c": 17.493}, "sites": [["Ca", "4c", 0.0365, 0.25, 0.2273], ["Ca", "4c", 0.2242, 0.25, 0.4466], ["Cd", "4c", 0.1359, 0.25, 0.6513], ["Sb", "4c", 0.2455, 0.25, 0.071], ["Sb", "4c", 0.2436, 0.25, 0.8166]], "relaxed_in": "r²SCAN+rVV10", "starting_structure": "a measured one from the Crystallography Open Database"}, "ground_state": {"method": "r²SCAN+rVV10", "program": "dft", "energy_above_hull_meV_per_atom": 0, "magnetic_order": "none"}, "notes_on_the_results": {"notes": ["The remaining notes are on the crystal's structure and ground state.", "The ground state's band edges weren't searched for again with spin–orbit coupling, so its gap with that may be too wide."]}, "run_times": {"this_property": ["r²SCAN+rVV10 single point with band energies, 6 runs (20 atoms, 48 k-points): from 15 s (bands at 27 k-points) to 71 s (bands at 320 k-points) on 16 vCPUs (AMD EPYC), summing to 4.3 min.", "BoltzTraP2, band interpolation and Boltzmann transport (20 atoms, 7 bands, 448 irreducible k-points): 6 s on 4 vCPUs (AMD EPYC).", "Together these used 69 vCPU-minutes."]}}